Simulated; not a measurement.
{"formula": "Sc3Mg2Al", "space_group": "P4/mmm", "property": "magnetic moments under pressure", "method": {"name": "r²SCAN, from cells of slightly less and more volume with the shape and atoms relaxed, at 0 K", "program": "dft", "known_error": "In our tests of r²SCAN on three strongly magnetic metals, the net moment's fall with pressure was within 12% of the measured one in two of them, but three times too small in YFe₂, and in 29 crystals whose d ln m/d ln V was 1 or more, another meta-GGA found no magnetic order in half, and typically differed by a factor of two in the rest."}, "caution": "The crystal's structure or ground state is in some doubt; see the notes after the results.", "values": {"log_moment_slope_with_log_volume": 0.59, "hydrostatic_bulk_modulus_GPa": 59.1}, "structure": {"cell": {"a": 3.481, "c": 10.805}, "sites": [["Sc", "1a", 0, 0, 0], ["Sc", "2g", 0, 0, 0.3478], ["Mg", "2h", 0.5, 0.5, 0.1726], ["Al", "1d", 0.5, 0.5, 0.5]], "relaxed_in": "r²SCAN", "starting_structure": "a calculated one from the Alexandria database"}, "ground_state": {"method": "r²SCAN", "program": "dft", "energy_above_hull_meV_per_atom": 19, "magnetic_order": "ferromagnetic", "kind_of_order_is_decided_in_this_method": false}, "notes_on_the_results": {"notes": ["With 2% less and more volume (steps of 0.02 in ln V), and the shape and atoms relaxed, in the same magnetic order, the pressure changes by +1.23 and −1.13 GPa, which is a bulk modulus of 59.1 GPa. Each 1% of volume changes a by 0.30% and c by 0.40%.", "The integral of the spin density's size, which is 0.09 μB per atom, changes by −1.03% when squeezed and by +1.32% when stretched, so d ln m/d ln V is 0.59. The net moment changes by −0.003 and +0.005 μB per formula unit.", "The remaining notes are on the crystal's structure and ground state.", "The magnetic order is undecided, since the lowest states are too close to rank with confidence. DFT often gives a metal weak moments that the real one lacks, so this one's may not be real."]}, "run_times": {"this_property": ["r²SCAN relaxation in a fixed cell, 7 runs (6 atoms, 726 k-points, spin-polarised): from 10 s (1 step) to 16 s (3 steps) on 16 vCPUs (AMD EPYC), summing to 96 s."]}}